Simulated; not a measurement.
{"material": "amorphous Hf₇₀Al₂₅La₅ oxide", "family": "amorphous high-κ oxides", "design": {"base": "Hf", "second": "La", "second_percent": 5, "third": "Al", "third_percent": 25, "fourth": null, "fourth_percent": 0, "nitrogen": 0}, "nominal_atomic_percent": {"Al": 8.77, "Hf": 24.56, "La": 1.75, "O": 64.91}, "method": "One cell of this glass, which learned potentials quenched from the melt and DFT then relaxed. One cell's values scatter about the glass's. Springs kept the hot anions from pairing. So fast a quench leaves more disorder than a real glass has, and the composition may really crystallise or unmix. VASP then calculated the cells in r²SCAN+rVV10 at one k-point, without spin. A cell counts as relaxed if no force is over 0.15 eV/Å. A learned potential proposes how the ions follow a strain or a field, and directions in which it slides are pinned. That can leave one cell's modulus a fifth too high. The moduli are Voigt's averages, an upper bound. Neighbours are counted within 1.32 times the cation's usual distance to its three nearest anions, and their means are over the cations. The mean bond length averages each kind of bond's median. The formation energy is from the elements' crystals and molecules, whose runs had their own cutoff and k-meshes, with no correction. The electrons' responses are plain r²SCAN's. The spectrum is of independent electrons on a finer mesh, with the empty bands raised by HSE06's shift. Tauc's line is fitted where α is 30,000 to 200,000 per cm, and no gap is given where it ends well below the cells' lowest transitions. The index is at 633 nm, from ε∞ in a finite field, with that spectrum's dispersion.", "check_against_measurements": {"summary": "Against measurements on dense films and bulk glasses of oxides and oxynitrides, this method's mean error, and its root-mean-square error in a change, were: density 1% low and 5% (45 cases); Young's modulus 18% low and 21% (29 cases); index 1% high and 3% (34 cases); dielectric constant κ 3% low and 37% (76 cases); Tauc gap 13% low and 23% (31 cases, and 1 with no value). Over amorphous materials of all sorts, they were 1% high and 2% for 50 bond lengths, and 1% high and 13% for 53 coordination numbers. No formation energy or thermal conductivity was compared.", "properties": {"density": {"bar": "met", "least_change_taken_as_resolved": "12%"}, "Young's modulus": {"bar": "missed, with an error in a change of 21% (23% among films), against a bar of 11% and 64% for predicting no change", "least_change_taken_as_resolved": "26%"}, "refractive index": {"bar": "missed, with an error in a change of 4.1% among films, against a bar of 3.5% and 19% for predicting no change", "least_change_taken_as_resolved": "7%"}, "dielectric constant κ": {"bar": "missed, with an error in a change of 37% (45% among films), against a bar of 15% and 90% for predicting no change", "least_change_taken_as_resolved": "57%"}, "Tauc gap": {"bar": "missed, with an error in a change of 23%, against a bar of 9% and 39% for predicting no change", "least_change_taken_as_resolved": "26%"}, "mean bond length": {"bar": "missed, with an error in a change of 2.7% among films, against a bar of 2% and 22% for predicting no change", "least_change_taken_as_resolved": "4%"}, "mean coordination number": {"bar": "missed, with an error in a change of 13% (15% among films), against a bar of 10% and 69% for predicting no change", "least_change_taken_as_resolved": "17%"}}}, "atoms_in_the_cell": {"Al": 9, "Hf": 24, "La": 1, "O": 63}, "density_g_per_cm3": 7.977, "youngs_modulus_gpa": 137.029, "mean_coordination": 5.794, "mean_bond_length_angstrom": 2.047, "formation_energy_ev_per_atom": -3.601, "static_dielectric_constant": 15.578, "refractive_index": 1.995, "tauc_gap_ev": 5.51, "bulk_modulus_gpa": 111.8, "shear_modulus_gpa": 52.878, "electronic_dielectric_constant": 3.875, "hse06_gap_between_levels_at_gamma_ev": 5.416, "failures": [], "structure_from_the_learned_potential": {"cubic_cell_side_angstrom": 10.646, "positions_angstrom": {"Al": [[9.594, 5.134, 0.336], [2.183, 8.208, 0.554], [6.87, 8.773, 9.217], [1.621, 9.728, 4.419], [6.625, 1.231, 10.345], [9.879, 8.184, 10.224], [0.317, 1.776, 4.526], [7.886, 3.458, 8.916], [7.256, 6.718, 1.034]], "Hf": [[4.532, 9.316, 6.374], [1.649, 6.906, 5.267], [3.387, 1.947, 3.013], [4.651, 5.899, 5.278], [2.159, 0.763, 7.482], [6.211, 3.568, 2.648], [7.888, 0.443, 5.129], [3.766, 10.44, 10.064], [7.617, 7.494, 5.455], [9.954, 7.868, 2.518], [8.875, 2.385, 1.44], [2.232, 3.852, 6.332], [4.519, 8.185, 2.943], [9.544, 0.464, 9.518], [6.998, 9.745, 1.721], [4.053, 5.37, 1.303], [9.941, 9.005, 7.104], [7.437, 4.333, 6.16], [9.802, 4.75, 3.437], [1.447, 3.289, 10.45], [0.824, 0.394, 1.571], [5.163, 2.156, 5.54], [4.435, 3.335, 8.708], [10.168, 5.923, 8.179]], "La": [[4.493, 6.795, 8.655]], "O": [[6.354, 3.703, 8.035], [2.709, 5.284, 4.871], [6.382, 6.054, 6.45], [2.713, 10.25, 5.851], [8.214, 0.508, 0.567], [8.529, 8.072, 3.849], [8.203, 3.424, 3.087], [4.953, 1.702, 9.844], [0.129, 0.065, 7.93], [6.381, 7.843, 2.121], [6.245, 5.21, 1.464], [3.505, 7.379, 6.424], [5.01, 9.987, 2.178], [0.304, 6.474, 3.734], [6.71, 2.278, 1.196], [1.014, 5.579, 6.777], [8.408, 5.477, 4.846], [4.201, 3.584, 2.199], [5.777, 4.106, 4.796], [0.619, 8.704, 5.626], [0.464, 9.451, 2.944], [2.28, 4.738, 0.778], [9.806, 0.696, 5.287], [2.499, 9.91, 1.057], [8.586, 8.428, 1.005], [5.696, 0.196, 5.73], [3.848, 10.222, 8.066], [2.331, 3.504, 8.615], [7.859, 1.679, 9.037], [7.282, 2.304, 5.794], [2.274, 1.001, 9.512], [0.556, 7.536, 0.761], [6.1, 10.085, 10.269], [7.637, 0.09, 3.259], [8.108, 9.388, 6.199], [0.148, 4.66, 9.671], [2.155, 1.975, 1.377], [5.556, 8.03, 4.891], [3.162, 8.437, 9.738], [8.367, 3.881, 10.535], [10.167, 1.499, 2.721], [3.438, 7.314, 1.416], [10.336, 3.998, 1.566], [2.732, 8.346, 4.029], [1.744, 0.786, 3.72], [4.039, 4.701, 7.016], [3.849, 2.064, 7.121], [5.317, 1.762, 3.562], [10.582, 9.887, 0.058], [0.306, 3.556, 4.48], [0.173, 7.879, 8.581], [1.224, 2.074, 6.285], [10.471, 1.853, 0.032], [4.598, 6.12, 3.299], [9.126, 6.519, 9.898], [5.886, 8.56, 7.761], [3.285, 2.798, 4.773], [8.601, 9.262, 8.995], [8.866, 6.038, 1.808], [8.84, 4.33, 7.679], [4.525, 4.9, 9.983], [9.056, 7.116, 6.867], [6.496, 7.289, 10.098]]}}, "structure_relaxed_by_dft": {"cubic_cell_side_angstrom": 10.57, "positions_angstrom": {"Al": [[9.509, 5.125, 0.328], [2.131, 8.023, 0.501], [6.807, 8.731, 9.141], [1.571, 9.666, 4.406], [6.543, 1.236, 10.256], [9.76, 8.125, 10.132], [0.409, 1.758, 4.413], [7.79, 3.432, 8.861], [7.185, 6.741, 1.008]], "Hf": [[4.468, 9.291, 6.329], [1.62, 6.862, 5.26], [3.65, 1.632, 2.878], [4.601, 5.9, 5.222], [2.14, 0.788, 7.508], [6.236, 3.582, 2.681], [7.848, 0.534, 5.061], [3.712, 10.277, 10.024], [7.504, 7.524, 5.426], [9.845, 7.839, 2.513], [8.827, 2.311, 1.456], [2.202, 3.76, 6.013], [4.386, 8.207, 2.863], [9.486, 0.486, 9.433], [6.947, 9.773, 1.724], [4.038, 5.276, 1.375], [9.845, 8.96, 7.051], [7.401, 4.382, 6.15], [9.768, 4.735, 3.409], [1.382, 3.336, 0.046], [0.911, 0.339, 1.494], [5.168, 2.21, 5.563], [4.302, 3.282, 8.681], [10.112, 5.881, 8.108]], "La": [[4.524, 6.682, 8.552]], "O": [[6.25, 3.715, 8.0], [2.691, 5.278, 4.693], [6.297, 6.076, 6.439], [2.612, 10.159, 5.877], [8.16, 0.492, 0.529], [8.332, 8.083, 3.756], [8.222, 3.362, 3.11], [4.852, 1.661, 9.798], [0.063, 0.114, 7.811], [6.207, 7.914, 2.005], [6.239, 5.212, 1.458], [3.447, 7.33, 6.377], [4.87, 10.19, 2.307], [0.266, 6.47, 3.714], [6.669, 2.25, 1.193], [0.997, 5.485, 6.686], [8.357, 5.474, 4.792], [4.271, 3.426, 2.158], [5.752, 4.148, 4.787], [0.558, 8.62, 5.563], [0.428, 9.402, 2.929], [2.198, 4.747, 1.067], [9.771, 0.709, 5.158], [2.526, 9.652, 1.148], [8.443, 8.368, 0.987], [5.656, 0.235, 5.703], [3.867, 10.2, 8.029], [2.274, 3.158, 8.803], [7.761, 1.653, 8.943], [7.302, 2.361, 5.811], [2.074, 0.62, 9.531], [0.484, 7.429, 0.749], [6.042, 10.004, 10.242], [7.732, 0.244, 3.152], [8.049, 9.388, 6.124], [0.22, 4.73, 9.637], [2.329, 1.856, 1.304], [5.47, 8.027, 4.82], [3.131, 8.285, 9.626], [8.343, 3.812, 10.467], [10.251, 1.514, 2.664], [3.408, 7.211, 1.387], [10.284, 3.963, 1.535], [2.685, 8.296, 4.013], [1.862, 0.727, 3.635], [3.902, 4.635, 6.938], [3.771, 2.067, 7.054], [5.558, 1.812, 3.631], [10.47, 9.783, 0.062], [0.455, 3.568, 4.415], [0.182, 7.827, 8.52], [1.217, 2.022, 6.176], [10.421, 1.824, 0.057], [4.623, 6.139, 3.26], [8.989, 6.476, 9.809], [5.866, 8.532, 7.661], [3.365, 2.656, 4.617], [8.532, 9.201, 8.923], [8.8, 5.993, 1.815], [8.784, 4.301, 7.663], [4.348, 4.85, 9.949], [8.956, 7.076, 6.816], [6.415, 7.235, 9.982]]}}, "run_times": ["melt and quench on the learned potential PET-MAD-S 1.6 (with VASP's single points, to correct its pressure), 6 runs (97 to 102 atoms): 5,649 to 12,296 s each on 4 vCPUs (AMD EPYC).", "r²SCAN+rVV10 relaxation in VASP, 6 runs (97 to 102 atoms): 213 to 1,066 s each on 16 vCPUs (AMD EPYC, Intel Xeon).", "r²SCAN response to a field in VASP, 4 runs (97 to 102 atoms): 1,352 to 1,751 s each on 16 vCPUs (AMD EPYC).", "r²SCAN+rVV10 force constants in VASP, 4 runs (97 to 102 atoms): 333 to 793 s each on 16 vCPUs (AMD EPYC).", "r²SCAN+rVV10 elastic constants in VASP, 6 runs (97 to 102 atoms): 483 to 1,738 s each on 16 vCPUs (AMD EPYC).", "HSE06 levels in VASP, 4 runs (97 to 102 atoms): 177 to 344 s each on 16 vCPUs (AMD EPYC, Intel Xeon).", "r²SCAN optical spectrum in VASP, 4 runs (97 to 102 atoms): 323 to 1,186 s each on 16 vCPUs (AMD EPYC)."]}